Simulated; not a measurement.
{"formula": "CsTl2ScCl6", "space_group": "R-3", "property": "spin–orbit splittings at the band edges", "method": {"name": "r²SCAN with spin–orbit coupling", "program": "dft", "known_error": "In our tests on 11 semiconductors with no atom heavier than tellurium, r²SCAN's split-off energies were typically 5% under the measured ones (in Carrier and Wei, arXiv:cond-mat/0403409), while its gaps are usually too narrow, and its spin splittings have had only one test against measurement (Sakano et al., arXiv:1205.3005)."}, "notes": ["The bands, and so the gap, were made self-consistent with spin–orbit coupling, with no atom moved.", "The crystal has an inversion, which with time reversal keeps every level twofold, so no band's spins are split.", "Coordinates of k are in the reciprocal axes of the conventional cell.", "The remaining notes are on the crystal's structure and ground state.", "The gap of a halide in r²SCAN+rVV10 is typically 25 to 35% too narrow, by our tests.", "With spin–orbit coupling a gap in r²SCAN+rVV10 is usually too narrow, so it needn't be nearer the real one than the gap without."], "caution": "The crystal's structure or ground state is in some doubt; see the notes after the results.", "values": {"r²SCAN_gap_without_the_coupling_eV": 4.03, "r²SCAN_gap_with_the_coupling_eV": 3.93, "valence_top_at": "zone-boundary point k = (0, 0, 1.5)", "conduction_bottom_at": "Γ", "valence_spin_splitting_meV": 0, "valence_spin_splitting_coefficient_α_eV_Å": 0, "conduction_split_off_energy_eV": 0.13, "conduction_spin_splitting_meV": 0, "conduction_spin_splitting_coefficient_α_eV_Å": 0}, "structure": {"cell": {"a": 8.195, "c": 16.807}, "sites": [["Cs", "3a", 0, 0, 0], ["Tl", "6c", 0, 0, 0.2685], ["Sc", "3b", 0, 0, 0.5], ["Cl", "18f", 0.0153, 0.2537, 0.5866]], "relaxed_in": "r²SCAN+rVV10", "starting_structure": "a calculated one from the Alexandria database"}, "ground_state": {"method": "r²SCAN+rVV10", "program": "dft", "energy_above_hull_meV_per_atom": 59, "magnetic_order": "none"}, "notes_on_the_results": {"notes": ["Without the coupling, the conduction edge at Γ has three levels within 90 meV. With it, the second pair of levels there lies 115 meV higher than the first, and the third 182 meV higher. That fits one threefold level which the crystal field has split, with a split-off energy of 133 meV, though the levels' orbitals weren't examined.", "Without the coupling, the valence edge isn't a threefold level that lies clear of the other bands, so it gets no split-off energy.", "The remaining notes are on the crystal's structure and ground state.", "The crystal's relaxation moved far from the starting structure.", "The crystal's relaxation began in space group R3 with 10 atoms in the primitive cell, and ended within 0.03 Å of the higher symmetry of space group R-3."]}, "run_times": {"this_property": ["r²SCAN single point, 2 runs (10 atoms): 18 s (50 k-points) and 20 s (5×5×5 k-mesh) on 4 vCPUs (Intel Xeon).", "r²SCAN single point with band energies, 2 runs (10 atoms, 50 k-points): 21 s (bands at 14 k-points) and 34 s (bands at 47 k-points) on 4 vCPUs (Intel Xeon).", "r²SCAN+SOC single point with band energies (10 atoms, 50 k-points, with a search for the band edges over many further k-points): 7 s on 16 vCPUs (AMD EPYC).", "Together these used 8.1 vCPU-minutes."]}}